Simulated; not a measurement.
{"formula": "Ba2Cu2CmNbO8", "space_group": "P4/mmm", "property": "altermagnetism and spin splitting", "method": {"name": "r²SCAN+U (U = 3 eV on Cu)", "program": "dft", "known_error": "Its classing of a given order agreed with a second analysis for all 137 antiferromagnets in our tests, so it is as sure as the calculated order and structure."}, "notes": ["The values leave out spin–orbit coupling.", "The remaining notes are on the crystal's structure and ground state.", "Nearly all the compounds of Cm from which the hull is built are copies of like elements' compounds, so a missing competing phase is likelier than usual.", "The ground state's band edges weren't searched for again with spin–orbit coupling, so its gap with that may be too wide. The ground state's two gaps alone don't show whether spin–orbit coupling has inverted the bands.", "In our tests on ten oxides and oxychlorides of divalent Cu, the gap in r²SCAN with a U missed measured ones by 0.4 eV on average, and was from 1.0 too narrow to 0.4 too wide.", "With spin–orbit coupling a gap in r²SCAN+U is usually too narrow, unless the bands are inverted, so it needn't be nearer the real one than the gap without.", "r²SCAN+U can choose the wrong magnetic order, or give one to a crystal that really has none."], "structure": {"cell": {"a": 3.963, "c": 11.954}, "sites": [["Ba", "2g", 0, 0, 0.3042], ["Cu", "2h", 0.5, 0.5, 0.141], ["Cm", "1a", 0, 0, 0], ["Nb", "1d", 0.5, 0.5, 0.5], ["O", "2e", 0, 0.5, 0.5], ["O", "2h", 0.5, 0.5, 0.3359], ["O", "4i", 0, 0.5, 0.1253]], "relaxed_in": "r²SCAN+U (U = 3 eV on Cu)", "starting_structure": "a guess, made by putting other elements into another crystal's structure, with its cell estimated from like compounds, by learned potentials and a fit to DFT's volumes"}, "values": {"is_altermagnet": false, "largest_spin_moment_within_a_sphere_μB": 6.51}, "ground_state": {"method": "r²SCAN+U", "program": "dft", "energy_above_hull_meV_per_atom": 0, "magnetic_order": "antiferromagnetic"}, "notes_on_the_results": {"notes": ["In the calculated order, spins are opposed in half of the Cm–Cu pairs at 3.27 Å and in all of the Cu–Cu pairs at 3.37 Å. The real crystal's pattern can be another.", "It isn't an altermagnet, since a translation takes one spin's atoms to the other's, which makes the two spins' bands the same at every k-point. None of the orders that were searched is one."]}}